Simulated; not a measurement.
{"formula": "ScInVCl6", "space_group": "P-31c", "property": "Bader charges", "method": {"name": "r²SCAN+U+rVV10 (U = 1 eV on V), with Bader's analysis of the density", "program": "our DFT code", "known_error": "In our tests on over 100 crystals, our DFT code's and VASP's mean charges of an element differed by 0.01 e in the median, and by about 0.3 e at most, in perchlorates, where our DFT code's match a calculation with all the electrons."}, "notes": ["A Bader charge is not an oxidation state: in a salt it's usually smaller, and in an alloy it also counts how the atoms share the space.", "Our own script averages the atoms' charges, and gives any maximum of the density on a bond between two like atoms of a non-metal or metalloid to those atoms.", "The remaining notes are on the crystal's structure and ground state.", "In our tests on five chlorides and bromides, the gap in r²SCAN with a U was up to 1.5 eV too narrow.", "r²SCAN+U+rVV10 can choose the wrong magnetic order, or give one to a crystal that really has none."], "caution": "The crystal's structure or ground state is in some doubt; see the notes after the results.", "structure": {"cell": {"a": 6.419, "c": 13.891}, "sites": [["Sc", "2c", "1/3", "2/3", 0.25], ["In", "2b", 0, 0, 0], ["V", "2d", "2/3", "1/3", 0.25], ["Cl", "12i", 0.0001, 0.3663, 0.6472]], "relaxed_in": "r²SCAN+U+rVV10 (U = 1 eV on V)", "starting_structure": "a calculated one from the Alexandria database"}, "values": {"mean_charges_e": {"Sc": 2.01, "In": 0.86, "V": 1.45, "Cl": -0.72}, "mean_basin_volumes_Å3": {"Sc": 9.6, "In": 31.4, "V": 11.3, "Cl": 31.2}}, "ground_state": {"method": "r²SCAN+U+rVV10", "program": "our DFT code", "energy_above_hull_meV_per_atom": 21, "magnetic_order": "antiferromagnetic", "kind_of_order_is_decided_in_this_method": false}, "notes_on_the_results": {"notes": ["The basins leave out 3% of the cell, where the density is under 0.001 electrons per bohr³.", "The remaining notes are on the crystal's structure and ground state.", "The magnetic order is undecided, since the lowest states are too close to rank with confidence.", "The gap depends on the order: in r²SCAN+U+rVV10 and on the same k-points, another state, with a net moment of 3.0 μB per formula unit, has a gap that is 0.15 eV narrower."]}, "run_times": {"this_property": ["Our DFT code, r²SCAN+U+rVV10 single point with Bader charges (18 atoms, 108 k-points, spin-polarised): 42 s on 16 vCPUs (Intel Xeon)."]}}